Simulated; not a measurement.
{"molecule": "SbBr2", "what": "The cross section and rate for the ionisation of antimony dibromide by electrons, with its polarisability, in the gas", "formula": "Br2Sb", "about": "Each species is calculated as one molecule in vacuum, in its lowest form found. Molecules are chosen to fill series, and some have never been made.", "series": ["The ions of MBr2, in the gas", "The ions of SbBrX, in the gas", "The ions of SbX2, in the gas", "The ions of SbH₂₋ₙBrₙ, in the gas", "The ions of SbF₂₋ₙBrₙ, in the gas", "The ions of SbCl₂₋ₙBrₙ, in the gas", "The ions of SbBrₙ, in the gas"], "method": {"structure": "The lowest form found of the neutral, a doublet, from starts that the learned potential OrbMol-v2 proposed. It was relaxed in ωB97X-D3(BJ), in PySCF.", "cross_section": "The binary-encounter-Bethe (BEB) model of Kim and Rudd (Phys. Rev. A 50, 3954), a formula with no fitted constant, on the binding and kinetic energies of Hartree–Fock orbitals from PySCF 2.15.1. Those are in def2-TZVP. The level with the largest share (91%) of the orbital that ωB97X-D3(BJ)'s ion lacks is moved to ωB97M-V's vertical ionisation energy, as is any that lies above that, and the others keep Hartree–Fock's energies, which are often too deep. The rates depend strongly on those levels, so they're rougher than the peak. It's the total over all the ions that a collision gives, but leaves out excitation followed by autoionisation. Orbitals of like energies are listed together. Atoms beyond Ne have that basis uncontracted, and SBKJC core potentials, after Huo and Kim (Chem. Phys. Lett. 319, 576). Ionisation from those cores is left out.", "on_G₀W₀'s_levels": "The same sum, on ωB97X-D3(BJ)'s orbitals in that basis, with their binding energies from PySCF's G₀W₀ (density-fitted, by analytic continuation), and with no level moved. Each estimates a band of the photoelectron spectrum, without spin–orbit coupling, though beyond about 20 eV a real band often breaks up into satellites. Levels that DFT puts deeper than 40 eV only keep DFT's energies, and are marked so. A level's make-up is Löwdin's, in the free atoms' orbitals. Each spin has levels of its own, which only roughly stand for the ion's multiplets.", "dipole_and_polarisability": "ωB97M-V without its VV10 term, in PySCF, with all electrons in x2c-TZVPPall and diffuse functions. The polarisability is the electronic part alone, from the dipole in small static fields."}, "checks_against_measurements": ["On 13 measured peak cross sections of main-group molecules (etchants, CO2 and halides of Si, Ga, Ge and Sn), BEB on Hartree–Fock's levels is off by a mean of 1.54 Å² (20.6%), and it misses the limits that were set beforehand (20% in values, 50% in their differences, and 85% of those with the right sign). Its mean signed error is -9.8%, and its largest is 3.71 Å². Its differences between related molecules are 38% off, and 10 of the 11 that are clearly not zero have the right sign. On those 13, BEB on G₀W₀'s levels is off by 22.7%, and misses the limits too. On 7 more (alcohols, oxides of nitrogen and C2H2), which are too few to judge, the two are off by 12.5% and 20.6%, or 16.1% and 19.5% with a rough value for SiMe4.", "The rates, and the cross sections away from the peak, aren't checked.", "On 240 measured photoelectron bands up to 20 eV, of 50 small closed-shell molecules with no metal (matched in order), G₀W₀ is off by a mean of 0.24 eV (1.6%) and at most 1.0 eV, which passes the limit of 3% that was set beforehand. On 58 measured first bands of closed shells, many with heavy atoms, G₀W₀ is off by a mean of 0.15 eV (1.3%) and at most 0.5 eV, which passes the limit of 3% that was set beforehand. Radicals' aren't checked.", "On 16 measured polarisabilities (of hydrides, halides, three metallocenes and OsO4), ωB97M-V is off by a mean of 0.31 Å³ (3.6%), which passes the limit of 6% that was set beforehand, as do its trends. It had no case like this one, so this counts as unchecked."], "vertical_ionisation_energy_eV": {"ωB97M-V": 8.23, "PBE0-D3(BJ)": 8.15, "r²SCAN-D4": 8.12, "B2GP-PLYP-D3(BJ)": 8.08, "CCSD(T)": 8.09}, "Hartree–Fock_orbitals_[binding_eV,kinetic_eV,electrons]": [[8.8, 14.4, 1, "moved to the ionisation energy"], [10.6, 16.1, 1], [11.0, 17.0, 1], [11.2, 18.5, 3], [11.8, 17.9, 1], [11.9, 16.0, 1], [12.6, 14.8, 2], [12.8, 14.2, 1], [13.4, 16.4, 2], [18.3, 11.0, 1], [19.8, 10.5, 1], [27.9, 13.3, 2], [28.5, 11.8, 2]], "BEB_cross_section_Å²": {"10 eV": 0.292, "12 eV": 0.947, "15 eV": 3.2, "20 eV": 6.48, "30 eV": 10.2, "50 eV": 12.4, "70 eV": 12.3, "100 eV": 11.3, "200 eV": 8.3, "500 eV": 4.57, "1000 eV": 2.7}, "its_peak": {"eV": 58, "Å²": 12.5}, "BEB_rate_coefficient_for_Maxwellian_electrons_m³_per_s": {"kT = 2 eV": {"value": 5.8e-16, "with_the_methods'_highest_and_lowest_ionisation_energies": [5.8e-16, 6.1e-16]}, "kT = 3 eV": {"value": 4.1e-15, "with_the_methods'_highest_and_lowest_ionisation_energies": [4.1e-15, 4.3e-15]}, "kT = 5 eV": {"value": 2.4e-14, "with_the_methods'_highest_and_lowest_ionisation_energies": [2.4e-14, 2.4e-14]}, "kT = 10 eV": {"value": 1.1e-13, "with_the_methods'_highest_and_lowest_ionisation_energies": [1.1e-13, 1.1e-13]}}, "on_G₀W₀'s_levels": {"G₀W₀_levels_[binding_eV,kinetic_eV,electrons,make-up]": [[8.3, 14.4, 1, "70% Sb 5p, 28% Br 4p"], [10.4, 17.0, 1, "69% Br 4p"], [10.7, 18.4, 4, "93% Br 4p"], [11.1, 18.1, 1, "100% Br 4p"], [11.4, 15.6, 1, "86% Br 4p"], [12.0, 14.5, 3, "71% Br 4p, 23% Sb 5p"], [12.8, 16.4, 2, "75% Br 4p, 20% Sb 5p"], [17.1, 11.0, 1, "61% Sb 5s, 27% Br 4p"], [18.1, 10.8, 1, "65% Sb 5s, 22% Br 4p"], [24.0, 13.6, 2, "92% Br 4s"], [24.5, 11.9, 2, "82% Br 4s"]], "BEB_cross_section_Å²": {"10 eV": 0.275, "12 eV": 1.23, "15 eV": 3.87, "20 eV": 7.4, "30 eV": 11.4, "50 eV": 13.6, "70 eV": 13.4, "100 eV": 12.3, "200 eV": 8.94, "500 eV": 4.89, "1000 eV": 2.88}, "its_peak": {"eV": 56, "Å²": 13.7}, "BEB_rate_coefficient_for_Maxwellian_electrons_m³_per_s": {"kT = 2 eV": 6.9e-16, "kT = 3 eV": 4.9e-15, "kT = 5 eV": 2.7e-14, "kT = 10 eV": 1.2e-13}, "agreement": "Its first level, at 8.30 eV, is 1% above ωB97M-V's vertical ionisation energy without its spin–orbit shift. Its peak is 10% above that on Hartree–Fock's levels, and its rate at kT = 3 eV is 18% above theirs."}, "in_ωB97M-V": {"dipole_moment_D": 2.17, "mean_polarisability_Å³": 12.9}, "atoms_in_ωB97X-D3(BJ)_Å": "Sb 0.000 0.000 0.000; Br -0.695 -0.425 2.330; Br 2.038 -1.393 -0.026", "run_times": ["ωB97X-D3(BJ) relaxations of a neutral species, with its vibrations, and its single points in four functionals and with spin–orbit coupling, and its ions at that structure, its Hartree–Fock orbitals and its dipole in small fields, in PySCF (3 atoms): 308 s on 4 vCPUs (AMD EPYC).", "ωB97X-D3(BJ) single points of a neutral and its cation, with the neutral's Hartree–Fock orbitals and G0W0 levels, in PySCF (3 atoms): 56 s on 4 vCPUs (AMD EPYC)."]}